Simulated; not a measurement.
{"formula": "Tl2Zr(AsO4)2", "space_group": "P-3", "property": "spin–orbit splittings at the band edges", "method": {"name": "r²SCAN with spin–orbit coupling", "program": "dft", "known_error": "In our tests on 11 semiconductors with no atom heavier than tellurium, r²SCAN's split-off energies were typically 5% under the measured ones (in Carrier and Wei, arXiv:cond-mat/0403409), while its gaps are usually too narrow, and its spin splittings have had only one test against measurement (Sakano et al., arXiv:1205.3005)."}, "notes": ["The bands, and so the gap, were made self-consistent with spin–orbit coupling, with no atom moved.", "The crystal has an inversion, which with time reversal keeps every level twofold, so no band's spins are split.", "Coordinates of k are in the reciprocal axes of the conventional cell.", "The remaining notes are on the crystal's structure and ground state.", "The gap in r²SCAN is typically 20 to 30% too narrow, by our tests.", "With spin–orbit coupling a gap in r²SCAN is usually too narrow, so it needn't be nearer the real one than the gap without."], "structure": {"cell": {"a": 5.315, "c": 9.58}, "sites": [["Tl", "2d", "1/3", "2/3", 0.3582], ["Zr", "1a", 0, 0, 0], ["As", "2d", "1/3", "2/3", 0.8143], ["O", "2d", "1/3", "2/3", 0.64], ["O", "6g", 0.0604, 0.3449, 0.8728]], "relaxed_in": "r²SCAN", "starting_structure": "a calculated one, made by putting other elements into a structure from the Materials Project or the Crystallography Open Database and relaxing it with the learned potential PET-OMat"}, "values": {"r²SCAN_gap_without_the_coupling_eV": 4.13, "r²SCAN_gap_with_the_coupling_eV": 3.98, "valence_top_at": "near k = (0.28, 0.36, 0.19)", "conduction_bottom_at": "M", "valence_spin_splitting_meV": 0, "valence_spin_splitting_coefficient_α_eV_Å": 0, "conduction_spin_splitting_meV": 0, "conduction_spin_splitting_coefficient_α_eV_Å": 0}, "ground_state": {"method": "r²SCAN", "program": "dft", "energy_above_hull_meV_per_atom": 18, "magnetic_order": "none"}, "notes_on_the_results": {"notes": ["Without the coupling, neither edge is a threefold level that lies clear of the other bands, so no split-off energy is given."]}, "run_times": {"this_property": ["r²SCAN+SOC single point with band energies (13 atoms, 48 k-points, with a search for the band edges over many further k-points): 11 s on 16 vCPUs (AMD EPYC)."]}}